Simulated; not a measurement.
{"film": "amorphous Sc₂O₃", "gas": "H₂O", "method": "Plane-wave PAW DFT in VASP 6.6.1, at Γ, in fixed periodic cells with one neutral molecule or atom of the gas. The learned potential PET-MAD-S 1.6, with D3, proposed the sites and paths, and chose the optimiser's steps. Any structure here was then relaxed on r²SCAN+rVV10's own forces, with a cutoff of 400 eV and VASP's standard PAW datasets for most non-metals. Those settings also gave the vibrations, and leave multiple bonds such as N₂'s about 1% too long. Energies are single points at those structures, with more accurate datasets and a cutoff of 600 eV, in r²SCAN+rVV10, rev-vdW-DF2, PBE0-D3(BJ) and r²SCAN. The last lacks long-range dispersion, and any of them may prefer another site or path than the first's. Spin is assumed to be absent. Energies have no zero-point or thermal term, unless they say so.", "cells": "The film is modelled by 6 periodic cells, with no surface, which were chosen from 11 for a low energy and a wide gap. First the learned potential PET-MAD-S 1.6 quenched them from the melt at a median of about 300 K/ps, with springs to keep hot anions from pairing. r²SCAN, in an earlier build of our DFT code, then aged each by keeping whichever of over 100 local disturbances lowered it, and r²SCAN+rVV10 relaxed it to zero stress. This case tried 5 of them, with their atoms relaxed again in VASP.", "check_against_measurements": "This case has no verdict of its own. r²SCAN+rVV10's medians, with zero-point energy, were compared with measurements by marks that were set beforehand. Plain, melt-quenched amorphous SiO₂ passes, against silica glass. For He, Ne, H₂, O₂, Ar and N₂ the barriers to diffusion are off by 0.11 eV (14%) on average, and the permeabilities, at 200 to 1,000 °C, by a factor of 5. With Kr too, the permeabilities' activation energies are off by 0.16 eV (19%). Ar's barriers are too high, and O₂'s and N₂'s too low. SiO₂ of ordinary density that was built by bond switching is too open: its permeabilities are about 30 times too high, and their activation energies just miss their mark of 25%. A looser set of four barriers to diffusion, whose real films may differ from these cells, is off by 44%, and misses its mark of 35%. He's in amorphous ZrSiO₄ is within 1%, and water's is too low by under 10% in SiO₂ and by about a quarter in porous SiCOH, but H₂'s in hydrogenated carbon is six times too high. Against membranes that probably have pores or defects, with no mark, the activation energies of He and H₂ in SiC:H are six to eight times too high, and in the most methylated SiCOH, He's is about 20% too high and CO₂'s a third of the measured one. So a deposited film may pass a gas far more easily than these cells do.", "known_errors": "These are of the barrier to permeation in r²SCAN+rVV10, with percentages of the values' mean size. A case's cells scatter by 0.42 eV (37%) on average, as a standard deviation, so a median of five is itself rough. In cells of 22 films, nearly all of light elements, eight k-points or single points in a second code (our DFT code) each moved it by under 0.01 eV (under 1%) on average. Relaxing at the final settings moved it by 0.02 eV (1%), mostly through one cell that fell by a fifth. In the learned potential, eight copies of the cell with one molecule lowered it by 0.04 eV (3%) on average, and by up to 0.12 eV, in the 20 that converged. A harder search from another seed gave the same value, to 0.03 eV, in 24 of 28 cells, a lower one in two, a higher one in one, and no path in one. ", "film_alone": {"atoms_in_a_cell": {"O": 63, "Sc": 42}, "density_g_per_cm3": 3.84, "median_gap_at_Γ_eV": {"r²SCAN+rVV10": 4.22, "rev-vdW-DF2": 3.73, "PBE0-D3(BJ)": 6.22, "r²SCAN": 4.23}}, "definitions": "A cell's path is the lowest that was found on which the gas can go on without end, in any one direction, through the periodic film. A window is a narrow place between two voids, and a top is a maximum of the energy along a path. The barrier to permeation is the highest top's energy minus the free gas's, and is negative where the whole path lies below that. The barrier to diffusion is that top's energy minus the cell's lowest site's, for a gas that has come to equilibrium among the sites. The gas has to stay whole, with no new covalent bond, though it may bind to a metal's ion, and H₂O, NH₃, HF and H₂ to any cation. Nothing here includes pinholes, cracks, grain boundaries, pores wider than a cell or transport after a reaction, any of which can carry far more in a real film.", "cells_with_a_value": 0, "doubts": ["Some of these results are doubtful; see the notes after them."], "notes_on_the_results": {"doubts": ["The gas broke up or bonded to the film in 397 of the learned potential's 550 relaxations to a site. Those runs are left out. Many starts force it into tight places, so that share isn't a likelihood. Such a reaction could hold it more tightly, or carry it through in another form. A path also has to go round any hop in which it reacts, which can make the barrier far higher.", "There is no value in cells 1, 2 and 5. The gas that the learned potential was shown reacted in at least four fifths of its first relaxations, so no path was searched for.", "There is no value in cells 3 and 4. The learned potential found no endless path on which the gas that it was shown stays whole, so DFT had none to try."]}, "run_times": ["r²SCAN+rVV10 relaxation and vibrations of the free gas, in VASP (3 atoms): 507 s on 16 vCPUs (Intel Xeon).", "single points in r²SCAN+rVV10, then rev-vdW-DF2, then r²SCAN, then PBE0-D3(BJ), in VASP, 11 runs (3 to 108 atoms): 158 to 5,820 s each on 16 vCPUs (AMD EPYC, Intel Xeon).", "r²SCAN+rVV10 relaxation of the film alone, in VASP, 9 runs (105 atoms): 303 to 1,465 s each on 16 vCPUs (AMD EPYC, Intel Xeon).", "the search for sites and paths with the learned potential PET-MAD-S 1.6, 5 runs (108 atoms): 600 to 1,696 s each on 16 vCPUs (AMD EPYC).", "r²SCAN+rVV10 relaxation of the gas at a site, in VASP, 12 runs (108 atoms): 279 to 676 s each on 16 vCPUs (AMD EPYC, Intel Xeon).", "single points in r²SCAN+rVV10, in VASP, 5 runs (105 atoms): 434 to 682 s each on 16 vCPUs (AMD EPYC, Intel Xeon).", "r²SCAN+rVV10 vibrations of the gas in the held film, in VASP, 5 runs (108 atoms): 1,196 to 3,576 s each on 16 vCPUs (AMD EPYC, Intel Xeon)."]}